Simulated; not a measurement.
{"formula": "K3TlTh2Se6", "space_group": "C2/m", "property": "relaxed structure and formation energy", "method": {"name": "r²SCAN+rVV10", "program": "our DFT code"}, "notes": ["A learned potential took the relaxation's first steps, and DFT finished it. No distortion of lower symmetry was looked for, except any that an order of spins or orbitals brings, so the crystal may be unstable against one.", "The values with spin–orbit coupling rest on a further run, with no atom moved. All the others leave it out. In our tests on ThN and ThTe, the coupling raised the formation energy by 0.01 eV per atom in our DFT code, but by 0.06 and 0.03 in VASP.", "The hull is built from a list of measured and predicted phases of these elements, in the same method. Most of those were relaxed by a learned potential and then loosely by DFT, which in a few left the potential's cell as it was.", "In our tests the cohesive energies of Th to Cm missed by up to 1 eV per atom.", "Without spin–orbit coupling, which lowers free atoms of Tl, Pb, Bi and Po, the cohesive energy is too high.", "A label such as K1 counts that element's sites, in the structure's order.", "The formation energy is relative to bcc K, hcp Tl, fcc Th and trigonal Se.", "Our list of phases has no other structure of this formula, so none was compared.", "Thorium has no stable isotope, so this crystal is radioactive.", "The gap in r²SCAN+rVV10 is typically 20 to 30% too narrow, by our tests."], "structure": {"cell": {"a": 19.528, "b": 4.369, "c": 9.222, "beta": 103.34}, "sites": [["K", "2a", 0, 0, 0], ["K", "4i", 0.3473, 0, 0.6634], ["Tl", "2c", 0, 0, 0.5], ["Th", "4i", 0.335, 0, 0.1698], ["Se", "4i", 0.1751, 0, 0.6262], ["Se", "4i", 0.1762, 0, 0.0584], ["Se", "4i", 0.4795, 0, 0.2366]], "relaxed_in": "r²SCAN+rVV10", "before_relaxation": {"source": "a calculated one from the Alexandria database", "space_group": "C2/m", "cell": {"a": 19.809, "b": 4.411, "c": 9.397, "beta": 103.99}, "sites": [["K", "2a", 0, 0, 0], ["K", "4i", 0.3466, 0, 0.6627], ["Tl", "2c", 0, 0, 0.5], ["Th", "4i", 0.3349, 0, 0.1688], ["Se", "4i", 0.1748, 0, 0.6308], ["Se", "4i", 0.1773, 0, 0.0548], ["Se", "4i", 0.4785, 0, 0.236]]}}, "values": {"formation_energy_eV_per_atom": -1.669, "energy_above_hull_meV_per_atom": 36, "cohesive_energy_eV_per_atom": 4.5, "band_gap_eV": 1.48, "gap_is_direct": false, "least_direct_gap_eV": 1.78, "density_g_per_cm3": 5.46, "volume_Å3_per_atom": 31.9, "magnetic_order": "none", "formation_energy_with_spin_orbit_eV_per_atom": -1.657, "band_gap_with_spin_orbit_eV": 1.46, "least_direct_gap_with_spin_orbit_eV": 1.75, "dimensions_of_bonding": 3, "is_polar": false, "nearest_neighbours_Å": {"Th–Se": 2.75, "K–Se": 3.18, "Tl–Se": 3.22}, "neighbours": {"K1": "6 Se (4 at 3.18 and 2 at 3.36 Å) [KSe₆ octahedron, angles 80 to 100°]", "K2": "6 Se at 3.29 to 3.48 Å [KSe₆ octahedron, angles 77 to 99°]", "Tl": "6 Se (4 at 3.22 and 2 at 3.35 Å) [TlSe₆ octahedron, angles 78 to 102°]", "Th": "6 Se at 2.75 to 3.03 Å [ThSe₆ octahedron, uneven bonds, angles 82 to 97°]", "Se1": "2 Th at 2.92 Å (97° apart), 3 K (1 at 3.30 and 2 at 3.40 Å) and 1 Tl at 3.35 Å", "Se2": "3 Th (2 at 3.01 and 1 at 3.03 Å) and 3 K (1 at 3.36 and 2 at 3.48 Å)", "Se3": "1 Th at 2.75 Å, 3 K (2 at 3.18 and 1 at 3.29 Å) and 2 Tl at 3.22 Å"}, "lowest_mixture_of_other_formulas": [{"formula": "K2ThSe3", "space_group": "C2/m", "share_of_atoms": 0.75, "formation_energy_eV_per_atom": -1.852, "structure_is_from": "Alexandria"}, {"formula": "Tl2ThSe3", "space_group": "C2/m", "share_of_atoms": 0.25, "formation_energy_eV_per_atom": -1.264, "structure_is_from": "Alexandria"}], "energy_above_that_mixture_meV_per_atom": 36}, "notes_on_the_results": {"notes": ["Through its 6 Se, Tl shares edges with 2 Tl and 4 Th. Through its 6 Se, Th shares edges with 2 Tl and 4 Th. That count leaves out K.", "No moments survive from a start with parallel spins.", "The band gap is indirect, from the zone-boundary point k = (0, 0, 0.5) to the zone-boundary point k = (1, 0, 0). The least direct gap lies at a point near k = (0.5, 0, 0.25). Here k is in the reciprocal axes of the conventional cell."], "on_the_method": {"known_error": "On compounds with a large volume per atom in our tests, it missed measured formation enthalpies by 0.06 eV per atom and volumes by 1.7% on average. Its competing phases and elements may have used any of our builds. Put on one zero, their energies agreed within 0.13 meV per atom in nine of ten, but about one magnetic run in fifty ended in another state."}}, "run_times": {"relaxation_and_ground_state": ["The learned potential PET-MAD, first guess at the structure, which DFT may not use (12 atoms): 8 s on 4 vCPUs (AMD EPYC).", "Our DFT code, r²SCAN+rVV10 single point, 2 runs (12 atoms): 10 s (25 k-points) and 23 s (24 k-points, spin-polarised) on 4 vCPUs (Intel Xeon).", "Our DFT code, r²SCAN+rVV10 relaxation, 2 runs (12 atoms): 10 s (108 k-points, 2 steps) and 31 s (24 k-points, 7 steps) on 16 vCPUs.", "Our DFT code, r²SCAN+rVV10 single point with band energies (12 atoms, 24 k-points, bands at 65 k-points): 6 s on 16 vCPUs (AMD EPYC).", "Our DFT code, r²SCAN+rVV10 single point with band energies (12 atoms, 24 k-points, bands at 21 k-points): 19 s on 4 vCPUs (Intel Xeon).", "Our DFT code, r²SCAN+rVV10+SOC single point with band energies (12 atoms, 25 k-points, bands at 11 k-points): 15 s on 16 vCPUs (Intel Xeon).", "Together these used 21 vCPU-minutes."]}}